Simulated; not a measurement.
{"formula": "Sc4Pd3Zn2", "space_group": "C2/m", "property": "orbital make-up of the electronic states", "method": {"name": "r²SCAN, with Löwdin's projections of the states", "program": "our DFT code", "known_error": "In our tests on 61 crystals, our DFT code and VASP agreed within 0.05 eV on a centre and 1 point on a share nine times in ten, but another choice of orbitals often changes a share by 10 to 60% of itself, and typically moves a centre by 0.1 eV, or by 0.3 for an early metal's d and 0.7 for a metal's p."}, "notes": ["Our DFT code projects the states on free atoms' orbitals, made orthogonal by Löwdin's method, and our own script averages over energy, so counts and shares are approximate.", "A shell's centre is the mean energy of the middle 80% of its filled states, over all its element's atoms, and its marks are the means around their 10% and 90% points. Its count includes its share of the bonds, so a formally empty shell has one too.", "In our tests against measurement (in arXiv:1505.05245 and arXiv:2007.11150), r²SCAN put the d states of Zn and Cd 1.6 to 3.2 eV too high.", "Energies are from the Fermi level, and states are counted down to −12 eV, or −17 for Sc 3d and Zn 3d. A shell may have gaps between its marks, so its centre is a mean and needn't be a level. Weight in a distant band can pull a mark far out, and the centre too.", "Densities of states are of both spins, and are converged to about 5%, except beside narrow peaks and in dips. Those at the Fermi level are averaged over about 0.1 eV, so beside a steep edge they take in its tail.", "The rest of the states lies in shells that aren't named, such as most elements' outer s, or in no orbital, as between the atoms. Most metals' empty p shells aren't projected on, so their neighbours' counts and shares take in part of that weight.", "The d shell of Sc is wide enough to take in part of the neighbours' states, so its weight in the filled states and at the Fermi level can be too high."], "values": {"filled_shells": {"Sc 3d": {"electrons_per_atom": 1.9, "centre_eV": -1.94, "lower_mark_eV": -4.6, "upper_mark_eV": -0.2}, "Pd 4d": {"electrons_per_atom": 9.3, "centre_eV": -3.55, "lower_mark_eV": -4.4, "upper_mark_eV": -2.3}, "Zn 3d": {"electrons_per_atom": 9.9, "centre_eV": -7.33, "lower_mark_eV": -7.4, "upper_mark_eV": -7.3}}, "states_at_the_fermi_level_per_eV_per_atom": 0.56, "mean_states_per_eV_per_atom_in_ranges_from_the_fermi_level": {"−1.5 to 0 eV": 0.53, "−0.3 to 0 eV": 0.59, "0 to 0.3 eV": 0.57, "0 to 1.5 eV": 0.84}, "shares_at_the_fermi_level_percent": {"Sc 3d": 59, "Pd 4d": 7, "the rest": 33}, "states_at_the_fermi_level_per_eV_per_atom_of_its_element": {"Sc 3d": 0.75, "Pd 4d": 0.12, "Zn 3d": 0.009}}, "structure": {"cell": {"a": 8.857, "b": 4.47, "c": 8.204, "beta": 98.49}, "sites": [["Sc", "4i", 0.0504, 0, 0.3353], ["Sc", "4i", 0.3505, 0, 0.1048], ["Pd", "2a", 0, 0, 0], ["Pd", "4i", 0.3484, 0, 0.4348], ["Zn", "4i", 0.272, 0, 0.7355]], "relaxed_in": "r²SCAN", "starting_structure": "a calculated one from the Alexandria database"}, "ground_state": {"method": "r²SCAN", "program": "our DFT code", "energy_above_hull_meV_per_atom": 93, "magnetic_order": "none"}, "notes_on_the_results": {"notes": ["Within 1.5 eV of the Fermi level the density of states, per eV and atom and averaged over about 0.1 eV, is highest (1.21) at +1.10 eV. Within 1.5 eV of the Fermi level it is lowest (0.36) at the lower end of that range."]}, "run_times": {"this_property": ["Our DFT code, r²SCAN single point with density of states (9 atoms, 405 k-points, 2,312-point k-mesh for the density of states): 69 s on 16 vCPUs (Intel Xeon)."]}}